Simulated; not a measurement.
{"formula": "Sr2CoSbN", "space_group": "P4/mmm", "property": "altermagnetism and spin splitting", "method": {"name": "r²SCAN", "program": "dft", "known_error": "Its classing of a given order agreed with a second analysis for all 137 antiferromagnets in our tests, so it is as sure as the calculated order and structure."}, "notes": ["These values belong to the calculated collinear order, which may well not be the real one, and another order would have others.", "The values leave out spin–orbit coupling.", "The remaining notes are on the crystal's structure and ground state.", "r²SCAN can give a metal moments that are too large, or that the real one lacks, and can choose the wrong order.", "r²SCAN puts the magnetic metals Cr, Fe and Co too low in energy beside many of their compounds, so this crystal's energy above the hull may be too high."], "values": {"is_altermagnet": false, "largest_spin_moment_within_a_sphere_μB": 1.67}, "structure": {"cell": {"a": 5.666, "c": 3.603}, "sites": [["Sr", "2e", 0, 0.5, 0.5], ["Co", "1a", 0, 0, 0], ["Sb", "1c", 0.5, 0.5, 0], ["N", "1b", 0, 0, 0.5]], "relaxed_in": "r²SCAN", "starting_structure": "a calculated one from the Alexandria database"}, "ground_state": {"method": "r²SCAN", "program": "dft", "energy_above_hull_meV_per_atom": 71, "magnetic_order": "antiferromagnetic"}, "notes_on_the_results": {"notes": ["In the calculated order, spins are opposed in all of the Co–Co pairs at 3.60 Å. The real crystal's pattern can be another.", "It isn't an altermagnet, since a translation takes one spin's atoms to the other's, which makes the two spins' bands the same at every k-point. None of the orders that were searched is one."]}}